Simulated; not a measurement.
{"formula": "LiPaS3", "space_group": "C2/m", "property": "electric field gradients and quadrupole couplings", "method": {"name": "r²SCAN+rVV10", "program": "dft", "known_error": "In our tests on 74 crystals, 83 quadrupole couplings of various elements lay typically 10% from the measured ones, and within 25% four times in five, though small ones can be far off."}, "notes": ["The gradients are for atoms at rest. Vzz is the tensor's principal value of largest size. A coupling is the size of eQVzz/h, for the isotope's tabulated quadrupole moment Q (Stone, IAEA, INDC(NDS)-0833, 2021). A site's number counts its element's sites in the structure's order. The gradients are calculated with harder PAW data than usual, which can change the gradients at elements other than Pa by about a tenth.", "Spin–orbit coupling is left out, which can move the gradients at and beside Pa. In our tests it moved some heavy elements' by next to nothing, and Bi's in Bi₂Se₃ by over half.", "The remaining notes are on the crystal's structure and ground state.", "Few compounds of Pa have been made, so a missing competing phase is likelier than usual.", "The gap in r²SCAN+rVV10 is typically 20 to 30% too narrow, by our tests.", "With spin–orbit coupling a gap in r²SCAN+rVV10 is usually too narrow, so it needn't be nearer the real one than the gap without."], "caution": "Some of these results are doubtful; see the notes after them.", "structure": {"cell": {"a": 6.739, "b": 12.101, "c": 6.301, "beta": 109.51}, "sites": [["Li", "4g", 0, 0.1563, 0], ["Pa", "4h", 0, 0.3376, 0.5], ["S", "4i", 0.2716, 0, 0.2572], ["S", "8j", 0.2431, 0.3119, 0.2518]], "relaxed_in": "r²SCAN+rVV10", "starting_structure": "a calculated one from the Alexandria database"}, "values": {"sites": {"Li": {"Vzz_1e21_V_per_m2": 0.029, "asymmetry": 0.35, "isotope": "7Li", "quadrupole_coupling_size_MHz": 0.028, "highest_NQR_line_MHz": 0.015}, "Pa": {"Vzz_1e21_V_per_m2": 10.6, "asymmetry": 0.04, "Vzz_axis": "at 59° to its shortest bond (to S)"}, "S1": {"Vzz_1e21_V_per_m2": 0.63, "asymmetry": 0.44, "isotope": "33S", "quadrupole_coupling_size_MHz": 1.05, "highest_NQR_line_MHz": 0.543}, "S2": {"Vzz_1e21_V_per_m2": 1.19, "asymmetry": 0.87, "isotope": "33S", "quadrupole_coupling_size_MHz": 2.0, "highest_NQR_line_MHz": 1.12}}}, "ground_state": {"method": "r²SCAN+rVV10", "program": "dft", "energy_above_hull_meV_per_atom": 44, "magnetic_order": "none"}, "notes_on_the_results": {"notes": ["Where the asymmetry is near 1, Vzz's sign and axis say little."]}, "run_times": {"this_property": ["r²SCAN+rVV10 single point with electric field gradients (10 atoms, 180 k-points, 800 eV cutoff): 32 s on 16 vCPUs (Intel Xeon)."]}}